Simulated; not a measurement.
{"formula": "Gd7YO12", "space_group": "I2_12_12_1", "property": "electric field gradients and quadrupole couplings", "method": {"name": "r²SCAN", "program": "dft", "known_error": "In our tests on 74 crystals, none a known magnet or with a U, 83 quadrupole couplings lay typically 10% from the measured ones, but small ones can be far off, and in four salts with nearly degenerate d orbitals Fe's Mössbauer splittings were mostly 1.6 to 3 times too large."}, "notes": ["The gradients are for atoms at rest. Vzz is the tensor's principal value of largest size. A coupling is the size of eQVzz/h, for the isotope's tabulated quadrupole moment Q (Stone, IAEA, INDC(NDS)-0833, 2021). A site's number counts its element's sites in the structure's order.", "Spin–orbit coupling is left out, which can move the gradients at and beside Gd. In our tests it moved some heavy elements' by next to nothing, and Bi's in Bi₂Se₃ by over half.", "The gradients are those of the magnetic state, whose order, uneven filling of the orbitals or slight distortion can give a site a gradient or an asymmetry that the structure's symmetry forbids. Where it makes a site's atoms differ, the largest is given. An NQR line leaves out the hyperfine field of that order, which would split it.", "The remaining notes are on the crystal's structure and ground state.", "The gap in r²SCAN is typically 20 to 30% too narrow, by our tests.", "r²SCAN can choose the wrong magnetic order, or give one to a crystal that really has none."], "caution": "Some of these results are doubtful; see the notes after them.", "structure": {"cell": {"a": 10.778, "b": 10.773, "c": 10.782}, "sites": [["Gd", "4a", 0.2183, 0, 0.25], ["Gd", "4a", 0.7194, 0, 0.25], ["Gd", "4b", 0.25, 0.7814, 0], ["Gd", "4c", 0, 0.25, 0.2177], ["Gd", "4c", 0, 0.25, 0.7192], ["Gd", "8d", 0.0003, 0.0013, 0.9992], ["Y", "4b", 0.25, 0.2821, 0], ["O", "8d", 0.0988, 0.1401, 0.3707], ["O", "8d", 0.1013, 0.3574, 0.8716], ["O", "8d", 0.1293, 0.0992, 0.6412], ["O", "8d", 0.1298, 0.4003, 0.1392], ["O", "8d", 0.1407, 0.3711, 0.5994], ["O", "8d", 0.1423, 0.131, 0.098]], "relaxed_in": "r²SCAN", "starting_structure": "a guess, made by putting other elements into another crystal's structure, and relaxing or resizing it with learned potentials"}, "values": {"sites": {"Gd1": {"Vzz_1e21_V_per_m2": -13.6, "asymmetry": 0.42, "isotope": "155Gd", "quadrupole_coupling_size_MHz": 419, "highest_NQR_line_MHz": 215}, "Gd2": {"Vzz_1e21_V_per_m2": -13.9, "asymmetry": 0.27, "isotope": "155Gd", "quadrupole_coupling_size_MHz": 427, "highest_NQR_line_MHz": 216}, "Gd3": {"Vzz_1e21_V_per_m2": -13.2, "asymmetry": 0.44, "isotope": "155Gd", "quadrupole_coupling_size_MHz": 405, "highest_NQR_line_MHz": 209}, "Gd4": {"Vzz_1e21_V_per_m2": -12.5, "asymmetry": 0.42, "isotope": "155Gd", "quadrupole_coupling_size_MHz": 382, "highest_NQR_line_MHz": 197}, "Gd5": {"Vzz_1e21_V_per_m2": -12.6, "asymmetry": 0.42, "isotope": "155Gd", "quadrupole_coupling_size_MHz": 386, "highest_NQR_line_MHz": 198}, "Gd6": {"Vzz_1e21_V_per_m2": 25.9, "asymmetry": 0.07, "isotope": "155Gd", "quadrupole_coupling_size_MHz": 795, "highest_NQR_line_MHz": 398}, "Y": {"Vzz_1e21_V_per_m2": -5.53, "asymmetry": 0.27}, "O1": {"Vzz_1e21_V_per_m2": 1.29, "asymmetry": 0.57, "Vzz_axis": "at 76° to its shortest bond (to Gd)", "isotope": "17O", "quadrupole_coupling_size_MHz": 0.801, "highest_NQR_line_MHz": 0.227}, "O2": {"Vzz_1e21_V_per_m2": 1.26, "asymmetry": 0.69, "Vzz_axis": "at 29° to its shortest bond (to Y)", "isotope": "17O", "quadrupole_coupling_size_MHz": 0.782, "highest_NQR_line_MHz": 0.218}, "O3": {"Vzz_1e21_V_per_m2": 1.16, "asymmetry": 0.77, "Vzz_axis": "at 75° to its shortest bond (to Gd)", "isotope": "17O", "quadrupole_coupling_size_MHz": 0.721, "highest_NQR_line_MHz": 0.198}, "O4": {"Vzz_1e21_V_per_m2": 1.14, "asymmetry": 0.81, "Vzz_axis": "at 75° to its shortest bond (to Gd)", "isotope": "17O", "quadrupole_coupling_size_MHz": 0.704, "highest_NQR_line_MHz": 0.192}, "O5": {"Vzz_1e21_V_per_m2": 1.21, "asymmetry": 0.69, "Vzz_axis": "at 76° to its shortest bond (to Gd)", "isotope": "17O", "quadrupole_coupling_size_MHz": 0.746, "highest_NQR_line_MHz": 0.208}, "O6": {"Vzz_1e21_V_per_m2": 1.25, "asymmetry": 0.71, "Vzz_axis": "at 75° to its shortest bond (to Y)", "isotope": "17O", "quadrupole_coupling_size_MHz": 0.774, "highest_NQR_line_MHz": 0.215}}}, "ground_state": {"method": "r²SCAN", "program": "dft", "energy_above_hull_meV_per_atom": 1, "magnetic_order": "ferrimagnetic", "kind_of_order_is_decided_in_this_method": false}, "notes_on_the_results": {"notes": ["By Löwdin's projections, O1's p orbital along the axis of Vzz holds 1.65 electrons, and the two across it 1.67 each on average; O2's p orbital along the axis of Vzz holds 1.66 electrons, and the two across it 1.67 each on average; O6's p orbital along the axis of Vzz holds 1.65 electrons, and the two across it 1.67 each on average. These counts move charge from anions to cations, so they compare only between sites with like neighbours, and to about 0.03 electron. In our tests an imbalance of under 0.2 electron followed the gradient poorly.", "The gradient at Gd1, Gd2, Gd3, Gd4, Gd5 and Gd6 is less sure than the known error says: in our tests on three metals, Gd's was 0.4 to 1.6 times the measured one.", "Where the asymmetry is near 1, Vzz's sign and axis say little.", "The remaining notes are on the crystal's structure and ground state.", "The magnetic order is undecided, since the lowest states are too close to rank with confidence."]}, "run_times": {"this_property": ["r²SCAN single point with electric field gradients (40 atoms, 72 k-points, spin-polarised): 2.0 min on 16 vCPUs (AMD EPYC).", "r²SCAN single point (40 atoms, 72 k-points, spin-polarised): 2.6 min on 16 vCPUs (AMD EPYC).", "Together these used 74 vCPU-minutes."]}}